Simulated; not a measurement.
{"formula": "CoAuSe2", "space_group": "R-3m", "property": "lattice thermal conductivity", "of": {"temperature_K": 300}, "method": {"name": "harmonic phonons by finite displacements in r²SCAN", "program": "Our DFT code for the forces and phonopy 4.13 for the interpolation, with our own scripts for the force constants and sums", "known_error": "In our tests of r²SCAN, 11 of 136 crystals with a measured structure had an imaginary mode, and in 7 crystals whose lowest mode was at 20i to 73i cm⁻¹, VASP's lay within 9 cm⁻¹ of it."}, "notes": ["The electrons are smeared by 0.15 eV, which weakens any anomaly that comes from the Fermi surface.", "In a metal an imaginary mode can depend on the functional: in our test on a compound without moments, one of about 70i cm⁻¹ in r²SCAN was a real 75 in PBEsol.", "The k-points can move a metal's low modes far: in our tests a denser mesh raised one by half in one metal, and made a large imaginary one real in another.", "Wavevectors q are in the reciprocal axes of the conventional cell.", "The values leave out spin–orbit coupling."], "caution": "The crystal's structure or ground state is in some doubt; see the notes after the results.", "structure": {"cell": {"a": 3.539, "c": 21.808}, "sites": [["Co", "3a", 0, 0, 0], ["Au", "3b", 0, 0, 0.5], ["Se", "6c", 0, 0, 0.3885]], "relaxed_in": "r²SCAN", "starting_structure": "a calculated one, made by putting other elements into a structure from the Materials Project or the Crystallography Open Database and relaxing it with the learned potential PET-OMat"}, "values": {"conductivity_W_per_m_K": null}, "ground_state": {"method": "r²SCAN", "program": "our DFT code", "energy_above_hull_meV_per_atom": 0, "magnetic_order": "none"}, "notes_on_the_results": {"notes": ["No conductivity was calculated, since the Boltzmann equation needs every phonon to be real.", "There are imaginary modes at 1 of the 4 wavevectors that were calculated. The lowest calculated mode is 13i cm⁻¹ at q = (0, 1/2, 1). It has 98% of its kinetic energy on Au, and moves the atoms mostly perpendicular to c. Au moves furthest. So the crystal, as calculated, would probably distort at 0 K, unless zero-point motion prevents it. Heat can make such a structure stable, which harmonic phonons can't show.", "The remaining notes are on the crystal's structure and ground state.", "The ground state's bands, in r²SCAN, touch or overlap only slightly, and that functional can close a real gap.", "Spin–orbit coupling takes the ground state's density of states at the Fermi level from 0.05 to 0.08 per eV per atom."]}, "run_times": {"this_property": ["Our DFT code, r²SCAN single point, 27 runs: from 21 s (4 atoms, 1,944 k-points) to 2.2 min (8 atoms, 2,312 k-points) on 16 vCPUs (AMD EPYC), summing to 26 min.", "Our DFT code, r²SCAN single point (4 atoms, 4,624 k-points): 36 s on 4 vCPUs (AMD EPYC).", "phonopy, phonon spectrum and thermal properties from given force constants (4 atoms): 2 s on 4 vCPUs (Intel Xeon).", "phonopy, phonon density of states from given force constants (4 atoms): 1 s on 4 vCPUs (Intel Xeon).", "Together these used 6.8 vCPU-hours."]}}